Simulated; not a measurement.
{"formula": "Y3BiSb2", "space_group": "P-3m1", "property": "electric field gradients and quadrupole couplings", "method": {"name": "r²SCAN+rVV10", "program": "dft", "known_error": "In our tests on 74 crystals, 83 quadrupole couplings of various elements lay typically 10% from the measured ones, and within 25% four times in five, though small ones can be far off."}, "notes": ["The gradients are for atoms at rest. Vzz is the tensor's principal value of largest size. A coupling is the size of eQVzz/h, for the isotope's tabulated quadrupole moment Q (Stone, IAEA, INDC(NDS)-0833, 2021, and for Bi arXiv:2503.19488). A site's number counts its element's sites in the structure's order. The gradients are calculated with harder PAW data than usual, which can change the gradients at elements other than Bi by about a tenth.", "Spin–orbit coupling is left out, which can move the gradients at and beside Bi and Sb. In our tests it moved some heavy elements' by next to nothing, and Bi's in Bi₂Se₃ by over half."], "caution": "Some of these results are doubtful; see the notes after them.", "structure": {"cell": {"a": 4.394, "c": 10.784}, "sites": [["Y", "1a", 0, 0, 0], ["Y", "2d", "1/3", "2/3", 0.3288], ["Bi", "1b", 0, 0, 0.5], ["Sb", "2d", "1/3", "2/3", 0.835]], "relaxed_in": "r²SCAN+rVV10", "starting_structure": "a calculated one from the Open Quantum Materials Database"}, "values": {"sites": {"Y1": {"Vzz_1e21_V_per_m2": -0.02}, "Y2": {"Vzz_1e21_V_per_m2": -0.01}, "Bi": {"Vzz_1e21_V_per_m2": 0.58, "asymmetry": 0.0, "Vzz_axis": "along c", "isotope": "209Bi", "quadrupole_coupling_size_MHz": 5.9, "highest_NQR_line_MHz": 0.983}, "Sb": {"Vzz_1e21_V_per_m2": -0.26, "asymmetry": 0.0, "isotope": "121Sb", "quadrupole_coupling_size_MHz": 3.43, "highest_NQR_line_MHz": 1.03}}}, "ground_state": {"method": "r²SCAN+rVV10", "program": "dft", "energy_above_hull_meV_per_atom": 0, "magnetic_order": "none"}, "notes_on_the_results": {"notes": ["At Bi, a coarser mesh of k-points changes the gradient by 5%.", "By Löwdin's projections, Bi's p orbital along the axis of Vzz holds 1.32 electrons, and the two across it 1.32 each on average. These counts move charge from anions to cations, so they compare only between sites with like neighbours, and to about 0.03 electron. In our tests an imbalance of under 0.2 electron followed the gradient poorly.", "At Y1, Y2 and Sb, a coarser mesh of k-points may change the gradient by up to a quarter, or by 0.04 × 10²¹ V/m² where it is small.", "At Y1 the asymmetry comes out as 0.00. Only Vzz is given as a value, and it shows only that the gradient is near zero, since in a metal so small a one may be mostly the k-mesh's noise.", "At Y2 the asymmetry comes out as 0.00. Only Vzz is given as a value, and it shows only that the gradient is near zero, since in a metal so small a one may be mostly the k-mesh's noise."]}, "run_times": {"this_property": ["r²SCAN+rVV10 single point with electric field gradients, 2 runs (6 atoms, 800 eV cutoff): 15 s (1,125 k-points) and 30 s (2,888 k-points) on 16 vCPUs (AMD EPYC).", "r²SCAN+rVV10 single point (6 atoms, 605 k-points): 17 s on 4 vCPUs (AMD EPYC).", "Together these used 13 vCPU-minutes."]}}